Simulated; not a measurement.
{"formula": "Zr4MoC5", "space_group": "R-3m", "property": "plasma frequency and Fermi velocity", "method": {"name": "r²SCAN", "program": "The DFT code and BoltzTraP2 26.3.1", "known_error": "In our tests on 28 metals, its plasma frequencies missed the measured ones by 13% in the median and were mostly too high, most of all in the magnets Fe and FeSn, at 1.7 and 2.6 times the measured."}, "notes": ["BoltzTraP2 interpolated the bands from 515 irreducible k-points. The sums over the Fermi surface are at 300 K, without spin–orbit coupling. The plasma frequency is Drude's, unscreened. All electrons are taken to have one mean free path λ, which isn't calculated. Correlations that make electrons heavier are left out."], "structure": {"cell": {"a": 3.277, "c": 40.106}, "sites": [["Zr", "6c", 0, 0, 0.2008], ["Zr", "6c", 0, 0, 0.3974], ["Mo", "3a", 0, 0, 0], ["C", "3b", 0, 0, 0.5], ["C", "6c", 0, 0, 0.0981], ["C", "6c", 0, 0, 0.3036]], "relaxed_in": "r²SCAN", "starting_structure": "a calculated one from the Materials Project"}, "values": {"plasma_frequency_eV": 2.75, "rms_fermi_velocity_1e5_m_per_s": 3.66, "resistivity_times_mean_free_path_1e-16_ohm_m2": 31.7, "lowest_plasma_frequency_eV": 2.73, "highest_plasma_frequency_eV": 2.75, "resistivity_times_mean_free_path_along_best_axis_1e-16_ohm_m2": 29.9, "resistivity_times_mean_free_path_along_worst_axis_1e-16_ohm_m2": 36.2}, "ground_state": {"method": "r²SCAN", "program": "dft", "energy_above_hull_meV_per_atom": 53, "magnetic_order": "none"}, "notes_on_the_results": {"notes": ["The plasma frequency is 2.75 eV in the ab plane and 2.73 along c, with a root mean square of 2.75. On their own k-mesh, these sums have 0.27 states per eV and atom at the Fermi level.", "The resistivity times λ is 29.9 × 10⁻¹⁶ Ω m² in the ab plane and 36.2 along c, with a harmonic mean of 31.7."]}, "run_times": {"this_property": ["r²SCAN single point with band energies (10 atoms, 361 k-points, bands at 72 k-points): 11 s on 4 vCPUs (AMD EPYC).", "r²SCAN single point with band energies, 4 runs (10 atoms, 361 k-points): from 8 s (bands at 165 k-points) to 11 s (bands at 320 k-points) on 16 vCPUs (AMD EPYC), summing to 40 s.", "BoltzTraP2, band interpolation and Boltzmann transport, 3 runs (10 atoms, 4 bands): from 3 s (72 irreducible k-points) to 6 s (515 irreducible k-points) on 4 vCPUs (AMD EPYC), summing to 12 s.", "Together these used 12 vCPU-minutes."]}}